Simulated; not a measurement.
{"formula": "AgZn4Ga2", "space_group": "P1", "property": "Bader charges", "method": {"name": "r²SCAN, with Bader's analysis of the density", "program": "our DFT code", "known_error": "In our tests on over 100 crystals, our DFT code's and VASP's mean charges of an element differed by 0.01 e in the median, and by about 0.3 e at most, in perchlorates, where our DFT code's match a calculation with all the electrons."}, "notes": ["Sites are numbered by element in the order of the structure's list, and are given only where an element's atoms differ by 0.05 e or more.", "A Bader charge is not an oxidation state: in a salt it's usually smaller, and in an alloy it also counts how the atoms share the space.", "Our own script averages the atoms' charges, and gives any maximum of the density on a bond between two like atoms of a non-metal or metalloid to those atoms.", "Electrons between the atoms, as in an electride, count as an atom's unless the density has a maximum there."], "caution": "The crystal's structure or ground state is in some doubt; see the notes after the results.", "values": {"mean_charges_e": {"Ag": -0.29, "Zn": 0.07, "Ga": -0.01}, "charges_of_unlike_sites_e": {"Ag1": -0.23, "Ag2": -0.35, "Zn1": 0.03, "Zn2": 0.07, "Zn3": 0.01, "Zn4": 0.14, "Zn5": 0.11, "Zn6": 0.05, "Zn7": 0.06, "Zn8": 0.13, "Ga1": -0.11, "Ga2": 0.07, "Ga3": 0.01, "Ga4": 0.01}, "mean_basin_volumes_Å3": {"Ag": 19.4, "Zn": 15.3, "Ga": 18.5}}, "structure": {"cell": {"a": 5.037, "b": 7.333, "c": 7.533, "alpha": 116.27, "beta": 107.52, "gamma": 89.92}, "sites": [["Ag", "1a", 0, 0, 0], ["Ag", "1a", 0.4032, 0.3934, 0.7502], ["Zn", "1a", 0.0879, 0.6721, 0.6658], ["Zn", "1a", 0.1801, 0.3559, 0.364], ["Zn", "1a", 0.295, 0.3872, 0.069], ["Zn", "1a", 0.3996, 0.0451, 0.7925], ["Zn", "1a", 0.5117, 0.799, 0.0434], ["Zn", "1a", 0.4026, 0.0572, 0.3943], ["Zn", "1a", 0.595, 0.6879, 0.6692], ["Zn", "1a", 0.9525, 0.601, 0.9462], ["Ga", "1a", 0.2082, 0.7105, 0.3505], ["Ga", "1a", 0.6573, 0.2095, 0.2235], ["Ga", "1a", 0.7627, 0.8177, 0.4243], ["Ga", "1a", 0.8655, 0.1922, 0.7346]], "relaxed_in": "r²SCAN", "starting_structure": "a calculated one from the Alexandria database"}, "ground_state": {"method": "r²SCAN", "program": "our DFT code", "energy_above_hull_meV_per_atom": 102, "magnetic_order": "none"}, "notes_on_the_results": {"notes": ["The remaining notes are on the crystal's structure and ground state.", "The crystal's relaxation moved far from the starting structure."]}, "run_times": {"this_property": ["Our DFT code, r²SCAN single point with Bader charges (14 atoms, 420 k-points): 2.1 min on 16 vCPUs (Intel Xeon)."]}}